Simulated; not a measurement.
{"formula": "Ca11Al14O32", "space_group": "C2", "property": "point defect", "of": {"defect": "interstitial O"}, "method": {"name": "r²SCAN supercell at one k-point, searched from several starting structures in PBEsol, relaxed in VASP, given its energies by single points in our DFT code, corrected for its size, and set against HSE06's band edges", "program": "VASP 6.6.1 for the supercells' structures, with our DFT code for their energies, our DFT code for the band edges and the permittivity, and pydefect 0.10.1 for the correction", "known_error": "This sort of defect wasn't checked systematically, but donors' levels deeper than 0.1 eV were 0.4 eV from measured ones on average, and anion vacancies' 0.6 eV; formation energies were 0.5 eV off for Schottky and Frenkel pairs, nearly all in halides, and a like calculation of neutral oxygen vacancies was 0.8 eV off. All those tests but the oxygen vacancies' had VASP's energies for the supercells, and not our DFT code's. The cells weren't relaxed again in our DFT code, which would usually change the energies only slightly. A capture's relaxation and emission peak are more sensitive to that."}, "notes": ["Charges from +2 to −2 were calculated, in a supercell of 57 atoms whose images lie 10.4 Å apart. There, at one mean-value k-point, away from Γ, VASP relaxed 17 defect structures with PBEsol, and then, with r²SCAN, the best at each charge that the defect held. A relaxation stops, often at its first step in the second functional, once it is predicted to gain under 4 meV more in the first or 8 meV in the second, and that gain is counted. One that runs out of steps may have up to 50 meV left. The size correction (after Kumagai and Oba) uses a static permittivity of 5.8 to 6.3 by axis.", "The remaining notes are on the crystal's structure and ground state.", "The gap in r²SCAN is typically 20 to 30% too narrow, by our tests."], "values": {"host_band_gap_eV": 4.9, "stable_charges": [1, 0, -1, -2], "transition_levels": [{"charges": "+1/0", "above_valence_band_eV": 0.65, "below_conduction_band_eV": 4.25}, {"charges": "0/-1", "above_valence_band_eV": 2.64, "below_conduction_band_eV": 2.26}, {"charges": "-1/-2", "above_valence_band_eV": 3.22, "below_conduction_band_eV": 1.68}], "formation_energy_with_fermi_level_at_valence_band_top_eV": {"+2": 1.6, "+1": 0.79, "0": 1.44, "-1": 4.08, "-2": 7.3}, "formation_energy_with_fermi_level_in_mid_gap_eV": 1.44, "growth_for_these_energies": {"favours_the_defect": "most", "chemical_potentials_from_elements_at_0_K_eV": {"O": -1.1}, "in_equilibrium_with": ["the phases into which the crystal would decompose, in its place", "O₂ gas at 1000 K and 1 bar"]}, "opposite_growth": {"chemical_potentials_from_elements_at_0_K_eV": {"O": -5.55}, "in_equilibrium_with": ["the phases into which the crystal would decompose, in its place", "solid Ca₅Al₆O₁₄ from the Materials Project", "solid CaAl₂ from the Materials Project"], "adds_to_formation_energy_eV": 4.45}, "unpaired_electrons": {"+1": 1, "0": 0, "-1": 1, "-2": 0}, "capture_of_a_carrier": {"charge_before": -1, "captures": "hole", "zero_phonon_line_eV": 2.64, "relaxation_energy_eV": 3.1, "mean_phonon_energy_meV": null, "huang_rhys_factor": null, "classical_barrier_to_nonradiative_capture_eV": null, "emission_peak_if_radiative_eV": null, "emission_width_at_300_K_eV": null}}, "structure": {"cell": {"a": 16.972, "b": 11.986, "c": 11.945, "beta": 134.74}, "sites": [["Ca", "2a", 0, 0, 0], ["Ca", "2a", 0, 0.4742, 0], ["Ca", "2b", 0, 0.7275, 0.5], ["Ca", "4c", 0.1124, 0.8637, 0.8609], ["Ca", "4c", 0.1338, 0.3558, 0.3882], ["Ca", "4c", 0.2477, 0.1111, 0.6321], ["Ca", "4c", 0.2499, 0.6098, 0.8871], ["Al", "2a", 0, 0.7359, 0], ["Al", "2b", 0, 0.9886, 0.5], ["Al", "4c", 0.017, 0.5936, 0.2498], ["Al", "4c", 0.0176, 0.1269, 0.2868], ["Al", "4c", 0.1255, 0.3592, 0.8735], ["Al", "4c", 0.2263, 0.8772, 0.2124], ["Al", "4c", 0.2325, 0.8434, 0.7496], ["Al", "4c", 0.2492, 0.6098, 0.6251], ["O", "4c", 0.0325, 0.2602, 0.7382], ["O", "4c", 0.0434, 0.4652, 0.8492], ["O", "4c", 0.0556, 0.6449, 0.1548], ["O", "4c", 0.0622, 0.0582, 0.4525], ["O", "4c", 0.0644, 0.6787, 0.748], ["O", "4c", 0.0683, 0.0458, 0.8844], ["O", "4c", 0.0948, 0.8274, 0.034], ["O", "4c", 0.1008, 0.8968, 0.6555], ["O", "4c", 0.1475, 0.5534, 0.436], ["O", "4c", 0.1497, 0.1633, 0.3613], ["O", "4c", 0.1805, 0.4235, 0.2456], ["O", "4c", 0.1918, 0.0145, 0.2232], ["O", "4c", 0.1926, 0.7106, 0.6571], ["O", "4c", 0.2148, 0.4128, 0.8607], ["O", "4c", 0.2174, 0.3052, 0.0659], ["O", "4c", 0.2189, 0.2957, 0.6302]], "relaxed_in": "r²SCAN", "starting_structure": "a calculated one from the Materials Project"}, "ground_state": {"method": "r²SCAN", "program": "our DFT code", "energy_above_hull_meV_per_atom": 14, "magnetic_order": "none"}, "notes_on_the_results": {"notes": ["Aligned by the mean electrostatic potential, HSE06's valence-band top lies 0.75 eV below r²SCAN's, and its conduction-band bottom 0.33 eV above r²SCAN's, whose gap is 3.82 eV with the supercell's settings. Unless it is said below, a deep level stays put while those edges move, so its depth changes by that edge's shift.", "The formation energies and levels are from single points in our DFT code with r²SCAN, at the same k-point, on the structures that VASP relaxed: the perfect cell's and the defect's at charges of +2, +1, 0, −1 and −2. The elements' energies are our DFT code's too, as the chemical potentials are. The structures, the spins, the orbitals that decide which states count and the relaxation that follows a capture are VASP's. So are r²SCAN's own gap and band edges above, and the energy by which the perfect crystal traps a carrier, which therefore compares only roughly with the energies here.", "At a charge of −2, it has 2 Ca at 2.18 to 2.22 Å, and 2 Ca atoms have moved 0.7 to 0.8 Å towards it. At a charge of −1, with one unpaired electron and 92% of the atoms' spin on one O, it has 2 Ca at 2.42 to 2.51 Å. At a charge of 0, it has 1 O at 1.57 Å. At a charge of +1, with one unpaired electron and 71% of the atoms' spin on two O, it has 1 O at 1.41 Å.", "These energies put the crystal 14 meV per atom above its competing phases of other formulas, which is within the functional's error, so it is taken as level with them, which narrows the chemical potentials' range or fixes them. From its element at 0 K, whatever else that would form, it costs 1.10 eV less.", "At a charge of −1 the defect can capture a hole from the valence-band top, which frees 2.64 eV. The atoms then rearrange, by 15.2 amu^½ Å in mass-weighted distance, and give 3.10 eV to phonons, which is more than that, so it gives off no light. Of that relaxation, 0.31 eV is the correction for the cell's size, mostly for the ions' polarisation beyond it. The motion and its forces are only those within the cell. An atom moves by 1.5 Å or more, so that distance is too long if a like site lies nearer. By the forces that set off that motion, the phonons' mean energy is 7 meV, and so the Huang–Rhys factor is 420. The two states' parabolas cross 0.02 eV up, which is the classical barrier to capture without light. Any error in HSE06's gap passes into these energies. One pair of parabolas doesn't describe so long a move, so the phonons' energy, the Huang–Rhys factor and the barrier can't be trusted. The hole is taken from its band's edge, though by this method it first traps itself in this crystal, by 1.25 eV, which would lower the zero-phonon line by as much. In our tests in GaN, this method's emission peaks were 0.15 to 0.9 eV too low.", "O₂ is taken as no richer than at 1000 K and 1 bar, and all else is at 0 K. With the Fermi level less than 1.25 eV below the conduction-band bottom its energy is below zero, so it would form until it had pushed the Fermi level back.", "At a charge of +2, where it isn't stable, the last carriers may be the band's own, which only so small a cell holds near the defect. The level (+1/0) lies inside r²SCAN's own valence band, and would leave the gap if it moved with that edge to HSE06's. By this method, the last hole at a charge of +1 is bound hardly more deeply, if at all, than one that traps itself in the perfect crystal, which gains 1.25 eV with its self-interaction avoided. So it may belong or pass to the host, and that charge may not be stable. Each charge's spin was chosen in PBEsol, at a k-point that splits degenerate levels, so a higher one may be the true one. Only its likeliest places were calculated, so a lower one may have been missed. Only the nearest neighbours are listed, so longer bonds may be left out. HSE06 often makes so wide a gap too narrow, by a few tenths of an eV or, in the widest, by over 2 eV, so levels may lie further from one edge or both than is given, and one just inside the true gap may be missed. The edges' error also passes into the formation energies of charged states, and of those with a shallow or localised carrier."]}, "run_times": {"this_property": ["Our DFT code, r²SCAN single point (57 atoms, 16 k-points): 16 s on 16 vCPUs (AMD EPYC).", "Our DFT code, r²SCAN single point, 6 runs (1 k-point): from 13 s (57 atoms) to 90 s (58 atoms, spin-polarised, charged cell) on 4 vCPUs (Intel Xeon), summing to 3.6 min.", "Our DFT code, HSE06 single point (57 atoms, 2×2×2 k-mesh): 3.5 min on 32 vCPUs (AMD EPYC).", "Our DFT code, r²SCAN single point with band energies (57 atoms, 3×3×3 k-mesh, bands at 4 k-points): 28 s on 16 vCPUs (AMD EPYC).", "Our DFT code, r²SCAN DFPT Γ-point phonons, permittivity and Born charges with their ground state (57 atoms, 16 k-points, further k-points of its own for the field's response): 6.4 min on 16 vCPUs (AMD EPYC).", "pydefect, finite-size charge corrections, 16 runs: 2 s each on 4 vCPUs, summing to 32 s.", "Its runs, timed or not, include those on the perfect crystal, and any on an element, but not those behind its hull of competing phases."]}}